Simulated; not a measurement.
{"formula": "NiCuAu", "space_group": "C2/m", "property": "relaxed structure and formation energy", "method": {"name": "r²SCAN", "program": "our DFT code", "known_error": "On magnetic metals in our tests, it missed measured formation enthalpies by 0.08 eV per atom and volumes by 2% on average. Its competing phases and elements may have used any of our builds. Put on one zero, their energies agreed within 0.13 meV per atom in nine of ten, but about one magnetic run in fifty ended in another state."}, "notes": ["A learned potential took the relaxation's first steps, and DFT finished it. No distortion of lower symmetry was looked for, except any that an order of spins or orbitals brings, so the crystal may be unstable against one.", "The values with spin–orbit coupling rest on a further run, with no atom moved and the spins started along c. All the others leave it out. In our tests on six compounds, our DFT code and VASP differed by 0.01 eV per atom on average in the coupling's effect on the formation energy.", "The hull is built from a list of measured and predicted phases of these elements, in the same method. Most of those were relaxed by a learned potential and then loosely by DFT, which in a few left the potential's cell as it was.", "In our tests the cohesive energies of 22 transition metals missed by 0.4 eV per atom on average, and a compound carries its elements' errors in proportion.", "The states at the Fermi level are averaged over about 0.1 eV.", "The formation energy is relative to ferromagnetic fcc Ni, fcc Cu and fcc Au.", "r²SCAN can give a metal moments that are too large, or that the real one lacks, and can choose the wrong order."], "structure": {"cell": {"a": 8.67, "b": 3.482, "c": 5.513, "beta": 108.14}, "sites": [["Ni", "4i", 0.1771, 0, 0.081], ["Cu", "4i", 0.1778, 0, 0.5915], ["Au", "4i", 0.5006, 0, 0.2493]], "relaxed_in": "r²SCAN", "before_relaxation": {"source": "a calculated one from the Alexandria database", "space_group": "C2/m", "cell": {"a": 8.681, "b": 3.579, "c": 5.555, "beta": 108.9}, "sites": [["Ni", "4i", 0.1743, 0, 0.0829], ["Cu", "4i", 0.1766, 0, 0.5918], ["Au", "4i", 0.4995, 0, 0.2488]]}}, "values": {"formation_energy_eV_per_atom": 0.052, "energy_above_hull_meV_per_atom": 89, "cohesive_energy_eV_per_atom": 3.94, "band_gap_eV": 0.0, "states_at_fermi_level_per_eV_per_atom": 0.47, "unenhanced_sommerfeld_coefficient_mJ_per_K2_per_mol_of_atoms": 1.11, "density_g_per_cm3": 13.4, "volume_Å3_per_atom": 13.18, "magnetic_order": "antiferromagnetic", "kind_of_order_is_decided_in_this_method": true, "net_moment_μB_per_formula_unit": 0.0, "formation_energy_with_spin_orbit_eV_per_atom": 0.036, "band_gap_with_spin_orbit_eV": 0.0, "states_at_fermi_level_with_spin_orbit_per_eV_per_atom": 0.48, "dimensions_of_bonding": 3, "is_polar": false, "nearest_neighbours_Å": {"Ni–Ni": 2.48, "Cu–Cu": 2.53, "Ni–Au": 2.64}, "neighbours": {"Ni": "3 Ni (2 at 2.48 and 1 at 2.92 Å), 4 Cu (2 at 2.54, 1 at 2.70 and 1 at 2.81 Å) and 5 Au (2 at 2.64 and 3 at 2.67 Å) [cuboctahedron]", "Cu": "3 Cu (2 at 2.53 and 1 at 2.93 Å), 4 Ni (2 at 2.54, 1 at 2.70 and 1 at 2.81 Å) and 5 Au (3 at 2.65 and 2 at 2.67 Å) [cuboctahedron]", "Au": "5 Ni (2 at 2.64 and 3 at 2.67 Å), 5 Cu (3 at 2.65 and 2 at 2.67 Å) and 2 Au at 2.75 and 2.77 Å [cuboctahedron]"}, "lowest_mixture_of_other_formulas": [{"formula": "CuAu", "space_group": "P4/mmm", "share_of_atoms": 0.667, "formation_energy_eV_per_atom": -0.055, "structure_is_from": "the Materials Project"}, {"formula": "Ni", "share_of_atoms": 0.333}], "energy_above_that_mixture_meV_per_atom": 89}, "notes_on_the_results": {"notes": ["Another structure of this formula, one from the Materials Project in space group P3m1, lies 105 meV per atom above the crystal."]}, "run_times": {"relaxation_and_ground_state": ["The learned potential PET-OMat, first guess at the structure, which DFT may not use (6 atoms): 8 s on 4 vCPUs (Intel Xeon).", "Our DFT code, r²SCAN single point, 6 runs (6 atoms): from 8 s (480 k-points, light settings) to 23 s (480 k-points, spin-polarised, light settings) on 4 vCPUs, summing to 1.7 min.", "Our DFT code, r²SCAN single point, 11 runs (spin-polarised): from 7 s (12 atoms, 200 k-points, light settings) to 2.9 min (24 atoms, 120 k-points, light settings) on 16 vCPUs, summing to 5.9 min.", "Our DFT code, r²SCAN relaxation, 2 runs (spin-polarised): 10 s (6 atoms, 576 k-points, 6 steps) and 25 s (12 atoms, 720 k-points, 5 steps) on 16 vCPUs (AMD EPYC).", "Our DFT code, r²SCAN single point (6 atoms, 480 k-points, spin-polarised, light settings): 5.2 min on 4 vCPUs (Intel Xeon).", "Our DFT code, r²SCAN single point, 3 runs (12 atoms, 200 k-points, spin-polarised, light settings): 14 to 37 s each on 16 vCPUs (AMD EPYC), summing to 74 s.", "Our DFT code, r²SCAN single point with band energies, 2 runs (12 atoms, 720 k-points, spin-polarised): 27 s (bands at 226 k-points) and 59 s (bands at 225 k-points) on 16 vCPUs.", "Our DFT code, r²SCAN single point with density of states (12 atoms, 144 k-points, 1,152-point k-mesh for the density of states, spin-polarised): 52 s on 16 vCPUs (Intel Xeon).", "Our DFT code, r²SCAN+SOC single point with density of states (12 atoms, 144 k-points, 1,152-point k-mesh for the density of states): 3.2 min on 16 vCPUs (Intel Xeon).", "Together these used 4.0 vCPU-hours."]}}